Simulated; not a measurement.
{"formula": "Ba3V4O13", "space_group": "C2/c", "property": "large polarons", "method": {"name": "r²SCAN, by Fröhlich's model and Feynman's solution of it, from the band masses, the Born charges and the vibrations at Γ", "program": "dft", "known_error": "In our tests on six simple semiconductors and halides, the electrons' coupling lay within 20% of the value that follows from measurements in five (listed by Devreese, arXiv:cond-mat/0004497) and was half of it in CuCl (whose measured phonon we took from memory), and holes, edges of d or f bands and compounds of Pb, Bi or Po weren't tested."}, "notes": ["Masses are in electron masses, at the polar phonons' energy from each band edge, and α is the Fröhlich coupling. The model leaves out short-range forces, which can trap a carrier whatever its α.", "Here k is in the reciprocal vectors of the cell that is given.", "The remaining notes are on the crystal's structure and ground state.", "In our tests on thirteen oxides of pentavalent V, the gap in r²SCAN was from 13% narrower than the measured one to 30% wider, and more often wider."], "values": {"electron_frohlich_coupling": 18.3, "electron_polaron_binding_meV": null, "electron_polaron_mass_m_e": null, "hole_frohlich_coupling": 11.3, "hole_polaron_binding_meV": null, "hole_polaron_mass_m_e": null, "mean_longitudinal_polar_phonon_meV": 38}, "structure": {"cell": {"a": 15.964, "b": 8.874, "c": 10.247, "beta": 111.58}, "sites": [["Ba", "4e", 0, 0.0998, 0.25], ["Ba", "8f", 0.2029, 0.1713, 0.6899], ["V", "8f", 0.0904, 0.1931, -0.0018], ["V", "8f", 0.1108, 0.4767, 0.3647], ["O", "4e", 0, 0.4227, 0.25], ["O", "8f", 0.0198, 0.1584, 0.5459], ["O", "8f", 0.1105, 0.3937, -0.0062], ["O", "8f", 0.1298, 0.0963, 0.8914], ["O", "8f", 0.1438, 0.138, 0.1659], ["O", "8f", 0.1619, 0.3184, 0.4356], ["O", "8f", 0.1669, 0.4516, 0.7729]], "relaxed_in": "r²SCAN", "starting_structure": "a measured one from the Crystallography Open Database"}, "ground_state": {"method": "r²SCAN", "program": "dft", "energy_above_hull_meV_per_atom": 2, "magnetic_order": "none"}, "notes_on_the_results": {"notes": ["ε∞ is 3.32 and ε₀ is 9.72, and 1/ε∞ − 1/ε₀, as a mean over directions, is 0.198. The longitudinal polar modes that screen most lie between 14 and 121 meV. One mean stands for them only roughly.", "Electrons, at the zone-boundary point k = (1, 0, 0): the conductivity mass is 24, and α uses ⟨√m⟩² = 19. Summed over the polar modes, α is 18.34, and with a mean phonon of 38 meV the length √(ħ/2mω) is 2.3 Å. The polaron is bound by 1450 meV, and its mass is 49000. By direction and band, the masses run from about 7.5 to 31 or more, so one mass stands for them only roughly. The polaron's binding and mass count as no value, since so strongly coupled a carrier may well trap itself and hop, which a large polaron's model doesn't describe. Many carriers would lie further from the edge than the band was followed, so the conductivity mass and the polaron's mass are rough.", "Holes, at the zone-boundary point k = (0, 0, 0.5): the conductivity mass is 6.5, and α uses ⟨√m⟩² = 7.6, over 2 bands. Summed over the polar modes, α is 11.32, and with a mean phonon of 38 meV the length √(ħ/2mω) is 3.6 Å. The polaron is bound by 629 meV, and its mass is 2500. With the band's anisotropy, the coupling adds to the polaron's mass, to first order, as α = 16.44 would in a round band. The bands' mixing, which is left out, would make the polaron heavier. By direction and band, the masses run from about 1.6 to 47 or more, so one mass stands for them only roughly. The polaron's binding and mass count as no value, since so strongly coupled a carrier may well trap itself and hop, which a large polaron's model doesn't describe. Many carriers would lie further from the edge than the band was followed, so the conductivity mass and the polaron's mass are rough.", "Each band within 0.12 eV of an edge is calculated out to 0.4 Å⁻¹ from it, and interpolated smoothly between the calculated directions. The conductivity mass is from the carriers' mean squared speed in those bands, by Boltzmann's weights. Their kT is set to two fifths of the phonons' energy, so that a parabolic band's current would be carried at that energy.", "For the coupling and the range of masses, a band is taken as a parabola in each direction, which understates α and the polaron's mass where it flattens further out. Where it doesn't reach the phonons' energy, the parabola is fitted where it comes nearest to that, and is rough. In the coupling, a split-off band counts by its Boltzmann factor at 300 K, or is left out if it's over 0.04 eV away and flat in some direction. A polaron's mass is the conductivity mass times the factor that Feynman's whole solution gives for the ellipsoid that best fits its band."]}, "run_times": {"this_property": ["r²SCAN DFPT Γ-point phonons, permittivity and Born charges with their ground state (40 atoms, 18 k-points): 52 min on 16 vCPUs (AMD EPYC).", "r²SCAN single point with band energies, 2 runs (40 atoms, 18 k-points, bands at 105 k-points): 35 to 87 s each on 16 vCPUs.", "Together these used 14 vCPU-hours."]}}